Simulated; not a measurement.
{"material": "amorphous SiO₂/largely crystalline HfO₂ with an oxide layer of 50% Cs and 50% Tl", "family": "dipole layers between amorphous silica and largely crystalline hafnia", "design": {"dopant": "Tl", "codopant": "Cs", "share": 50}, "added_cations_1e14_per_cm2": {"Cs": 3.63, "Tl": 3.63}, "method": "Learned potentials made this structure. NEP89 quenched the two films, and PET-MAD relaxed them, and then, with every mass set to 25 u, melted the middle of the stack at 5000 K, held it at 3200 K for 4.5 ps, cooled it to 1400 K in 9 ps and then to 100 K, and relaxed it. r²SCAN at 500 eV (PAW, Γ point, dipole correction) then relaxed it for up to 12 steps, towards 0.12 eV/Å. Atoms tagged 0 stayed where the potentials put them, and those tagged 2 moved as one body. The undoped stacks' and crystalline oxides' values were calculated beforehand in the DFT code, with the same PAW files. A threshold shift is the vacuum step of a blank, which is the same stack with a layer of HfO₂, less this stack's.", "check_against_measurements": "This method missed its check: for six elements, differences between mean shifts were 0.32 V off, where 0.25 was allowed and predicting no change gives 0.44. That supports a large change's direction, and not its size. The other quantities are unchecked. No measured shift was compared for Cs. No measured shift was compared for Tl.", "limits": "There is no silicon channel, gate metal or fixed charge, and the layer was put at the interface by hand. The potentials have no explicit long-range electrostatics. PET-MAD's energies favour large dipoles more than r²SCAN's do, so it probably exaggerates differences between layers. The slab's free faces can set its gap. The melt's height is fixed by an assumed volume for each oxide, which the added thickness mostly repeats.", "note": "This is one small glass. Its step scatters from glass to glass by 0.6 to 1.2 V, depending on the layer, so only the mean of many is a prediction. A state's shares are as the DFT code divides it among the atoms, and another division would give other shares.", "zero_of_the_shifts": "The blank only adds HfO₂ to HfO₂, which should shift nothing, yet its vacuum step lies 0.26 ± 0.05 V from that of the stack with no layer, for an unknown cause. So the zero of these shifts is unsure by about that much, and those from the blank were mostly more negative than the measured ones.", "threshold_shift_of_all_cells_V": {"mean": -1.722, "standard_error": 0.103, "cells": 122, "mean_from_the_stack_with_no_layer": -1.457}, "r2SCAN": {"vacuum_step_hafnia_less_silica_eV": 0.756, "slab_gap_eV": 2.823, "highest_filled_state_shares": {"Si": 0.0, "O": 0.61, "Hf": 0.05, "Cs": 0.01, "Tl": 0.33}, "lowest_empty_state_shares": {"Si": 0.17, "O": 0.54, "Hf": 0.01, "Cs": 0.08, "Tl": 0.2}, "threshold_shift_V": -2.23, "largest_force_left_eV_per_angstrom": 0.485, "dopants": {"Cs": {"effective_coordination_number": 4.81, "oxygen_bond_angstrom": 3.025, "share_of_its_oxygens_on_Si": 0.3, "share_of_its_oxygens_on_Hf": 0.75}, "Tl": {"effective_coordination_number": 2.64, "oxygen_bond_angstrom": 2.469, "share_of_its_oxygens_on_Si": 0.2, "share_of_its_oxygens_on_Hf": 0.8}}, "Si_O_Si_bridges": 47, "oxygens_on_one_Si": 2, "O_O_bonds": 0}, "structure_from_the_learned_potentials": {"cell_angstrom": [10.5, 10.5, 30.0], "elements": "Si Si O O O O O Si O O Si O O O Si O O O Si O O Si Si O O O O Si O O O O Si O Si O Si O Si O O O O O Si O Si Si Si O O Si Si O O O O O O Si O O O O O Si O Si Si O Si O O O O Hf O Hf Hf Hf O O O O O O Hf Hf Hf O O O Hf Hf Hf O O O O O Hf O O O O Hf Hf O O Hf O Hf O O O Hf Hf O O O Hf Hf O O Hf O Hf Hf O Hf O Hf O O O O O O O O O O O O Cs O Tl Tl Cs Tl O Cs O Cs Tl O", "tags": "000111010100000011001001000110110001111011011111100000000101101100010110222122122112112112122112112122221111222212121212121111222122111111112222111111111111", "positions_angstrom": [[7.484, 8.54, 6.295], [7.099, 0.85, 6.284], [1.597, 6.34, 5.953], [5.685, 0.569, 12.144], [5.282, 5.09, 12.178], [8.356, 10.229, 11.673], [4.735, 9.194, 8.962], [1.132, 8.495, 11.278], [6.748, 2.186, 5.418], [9.796, 2.787, 11.587], [2.865, 2.581, 6.42], [6.34, 3.605, 7.528], [8.898, 7.745, 6.342], [1.711, 3.65, 5.984], [1.023, 4.974, 6.595], [5.766, 0.5, 7.184], [2.621, 5.097, 12.609], [7.947, 4.728, 12.151], [5.43, 6.338, 6.059], [4.28, 2.982, 5.78], [6.306, 2.857, 11.218], [6.027, 9.98, 8.434], [9.657, 0.68, 8.114], [8.922, 3.195, 14.052], [5.428, 6.012, 7.674], [2.886, 7.628, 7.91], [1.308, 4.886, 8.197], [3.86, 4.338, 11.903], [1.306, 6.084, 10.548], [9.919, 5.189, 6.403], [6.649, 0.085, 9.799], [1.394, 7.484, 12.564], [6.574, 5.019, 8.311], [10.076, 2.051, 8.908], [5.82, 3.424, 5.987], [1.566, 2.778, 10.289], [6.725, 10.03, 11.343], [4.043, 2.807, 12.512], [1.265, 5.889, 12.17], [6.456, 7.503, 5.629], [4.034, 1.604, 10.252], [9.929, 4.544, 9.788], [7.07, 8.876, 7.843], [10.499, 5.062, 12.755], [6.57, 4.451, 11.372], [6.557, 5.03, 9.894], [9.272, 3.929, 12.674], [5.03, 1.901, 11.52], [9.622, 9.699, 10.828], [3.097, 2.569, 8.02], [2.08, 8.963, 5.824], [1.762, 10.338, 6.654], [2.645, 7.499, 6.305], [8.332, 1.097, 7.304], [2.472, 10.2, 8.098], [7.482, 9.965, 5.484], [10.321, 6.966, 8.354], [2.409, 8.649, 10.281], [4.007, 6.961, 5.616], [0.426, 5.721, 9.249], [0.593, 10.061, 11.574], [2.395, 1.121, 5.9], [9.488, 10.094, 9.28], [3.68, 4.152, 10.283], [0.201, 0.15, 6.984], [9.241, 6.435, 7.232], [7.943, 5.784, 7.924], [10.46, 3.024, 10.108], [3.154, 8.936, 8.832], [6.349, 8.589, 11.847], [3.057, 2.77, 9.614], [5.884, 4.93, 5.331], [5.765, 4.197, 22.652], [5.767, 7.698, 22.646], [8.292, 0.704, 22.846], [7.938, 9.438, 19.192], [8.289, 7.702, 22.843], [4.508, 0.697, 24.23], [5.57, 0.843, 20.582], [9.758, 4.2, 24.241], [3.038, 7.694, 22.837], [5.054, 4.36, 18.284], [4.442, 6.064, 20.24], [0.518, 0.71, 22.648], [7.742, 9.448, 17.2], [1.816, 5.978, 21.066], [4.51, 4.195, 24.235], [8.3, 6.126, 19.243], [0.625, 7.519, 20.499], [5.798, 2.449, 24.609], [6.764, 7.639, 18.967], [0.514, 4.198, 22.658], [9.758, 7.701, 24.23], [5.956, 9.915, 16.535], [0.898, 4.23, 20.393], [3.359, 2.443, 24.664], [1.471, 9.474, 20.955], [4.142, 9.796, 17.48], [0.55, 9.452, 24.592], [9.272, 0.391, 19.65], [1.926, 9.448, 23.125], [0.516, 7.696, 22.648], [3.042, 0.7, 22.839], [3.359, 9.445, 24.65], [8.949, 5.968, 17.432], [0.58, 0.915, 20.454], [8.284, 1.686, 15.397], [7.499, 4.195, 19.225], [8.608, 5.956, 24.663], [9.762, 0.701, 24.233], [5.769, 0.708, 22.65], [1.922, 2.448, 23.138], [9.942, 5.717, 20.301], [5.798, 9.448, 24.597], [6.392, 1.09, 15.566], [7.174, 5.95, 23.135], [2.885, 9.501, 19.027], [8.29, 4.201, 22.855], [4.55, 2.451, 20.25], [3.36, 5.95, 24.661], [5.575, 7.597, 20.594], [7.177, 9.452, 23.133], [1.768, 2.45, 21.051], [9.38, 8.07, 19.572], [8.215, 2.282, 19.197], [9.376, 0.261, 14.893], [4.507, 7.695, 24.225], [1.922, 5.945, 23.137], [8.611, 9.451, 24.661], [5.54, 4.278, 20.125], [0.549, 5.952, 24.609], [7.174, 2.451, 23.14], [4.409, 9.47, 20.33], [10.077, 8.11, 10.805], [6.935, 9.458, 20.996], [1.706, 0.555, 18.849], [6.942, 6.037, 21.008], [1.579, 4.394, 18.602], [7.073, 2.254, 20.983], [6.669, 0.718, 18.873], [8.61, 2.45, 24.669], [5.798, 5.949, 24.602], [0.55, 2.447, 24.612], [3.039, 4.196, 22.852], [6.531, 5.327, 15.979], [1.775, 7.88, 18.882], [3.294, 5.951, 17.846], [0.058, 4.432, 16.69], [1.281, 1.479, 13.693], [4.361, 8.655, 13.271], [5.87, 8.64, 15.084], [3.398, 2.371, 17.359], [8.668, 2.348, 17.203], [0.026, 8.478, 16.535], [8.01, 8.379, 13.959], [9.983, 2.755, 19.994]]}, "structure_after_r2SCAN": {"cell_angstrom": [10.5, 10.5, 30.0], "elements": "Si Si O O O O O Si O O Si O O O Si O O O Si O O Si Si O O O O Si O O O O Si O Si O Si O Si O O O O O Si O Si Si Si O O Si Si O O O O O O Si O O O O O Si O Si Si O Si O O O O Hf O Hf Hf Hf O O O O O O Hf Hf Hf O O O Hf Hf Hf O O O O O Hf O O O O Hf Hf O O Hf O Hf O O O Hf Hf O O O Hf Hf O O Hf O Hf Hf O Hf O Hf O O O O O O O O O O O O Cs O Tl Tl Cs Tl O Cs O Cs Tl O", "tags": "000111010100000011001001000110110001111011011111100000000101101100010110222122122112112112122112112122221111222212121212121111222122111111112222111111111111", "positions_angstrom": [[7.484, 8.54, 6.295], [7.099, 0.85, 6.284], [1.597, 6.34, 5.953], [5.699, 0.542, 12.125], [5.391, 5.112, 12.132], [8.338, 10.175, 11.651], [4.735, 9.194, 8.962], [1.158, 8.535, 11.267], [6.748, 2.186, 5.418], [9.872, 2.801, 11.594], [2.865, 2.581, 6.42], [6.34, 3.605, 7.528], [8.898, 7.745, 6.342], [1.711, 3.65, 5.984], [1.023, 4.974, 6.595], [5.766, 0.5, 7.184], [2.733, 5.147, 12.548], [8.048, 4.709, 12.159], [5.43, 6.338, 6.059], [4.28, 2.982, 5.78], [6.409, 2.836, 11.213], [6.027, 9.98, 8.434], [9.657, 0.68, 8.114], [9.187, 3.323, 14.118], [5.428, 6.012, 7.674], [2.886, 7.628, 7.91], [1.308, 4.886, 8.197], [3.968, 4.379, 11.852], [1.373, 6.122, 10.506], [9.919, 5.189, 6.403], [6.656, 0.106, 9.775], [1.501, 7.541, 12.536], [6.574, 5.019, 8.311], [10.076, 2.051, 8.908], [5.82, 3.424, 5.987], [1.61, 2.79, 10.266], [6.705, 9.982, 11.311], [4.16, 2.859, 12.478], [1.376, 5.947, 12.133], [6.456, 7.503, 5.629], [4.094, 1.632, 10.244], [9.965, 4.544, 9.788], [7.07, 8.876, 7.843], [10.605, 5.129, 12.682], [6.682, 4.428, 11.375], [6.637, 4.98, 9.883], [9.411, 3.96, 12.69], [5.118, 1.902, 11.509], [9.623, 9.691, 10.819], [3.097, 2.569, 8.02], [2.08, 8.963, 5.824], [1.762, 10.338, 6.654], [2.645, 7.499, 6.305], [8.332, 1.097, 7.304], [2.472, 10.2, 8.098], [7.482, 9.965, 5.484], [10.321, 6.966, 8.354], [2.434, 8.684, 10.276], [4.007, 6.961, 5.616], [0.443, 5.731, 9.258], [0.595, 10.092, 11.533], [2.395, 1.121, 5.9], [9.487, 10.082, 9.263], [3.745, 4.179, 10.234], [0.201, 0.15, 6.984], [9.241, 6.435, 7.232], [7.943, 5.784, 7.924], [10.497, 3.021, 10.11], [3.154, 8.936, 8.832], [6.281, 8.522, 11.643], [3.106, 2.787, 9.615], [5.884, 4.93, 5.331], [6.669, 5.084, 22.367], [6.671, 8.584, 22.361], [9.196, 1.591, 22.561], [8.832, 10.355, 18.944], [9.193, 8.589, 22.558], [5.412, 1.584, 23.944], [6.422, 1.707, 20.332], [10.662, 5.087, 23.956], [3.942, 8.581, 22.552], [5.909, 5.155, 18.013], [5.363, 6.919, 19.959], [1.422, 1.597, 22.363], [8.66, 10.467, 16.892], [2.678, 6.854, 20.772], [5.414, 5.082, 23.95], [9.165, 7.02, 18.902], [1.445, 8.357, 20.246], [6.702, 3.336, 24.324], [7.564, 8.626, 18.571], [1.418, 5.084, 22.373], [10.662, 8.587, 23.945], [6.636, 10.238, 16.46], [1.799, 5.106, 20.084], [4.263, 3.33, 24.379], [2.356, 10.346, 20.673], [4.806, 10.41, 17.232], [1.454, 10.339, 24.307], [10.145, 1.27, 19.452], [2.83, 10.335, 22.84], [1.42, 8.583, 22.363], [3.946, 1.587, 22.554], [4.263, 10.332, 24.365], [9.806, 6.789, 17.09], [1.46, 1.822, 20.194], [8.877, 1.735, 15.533], [8.386, 5.069, 18.909], [9.512, 6.842, 24.378], [10.666, 1.588, 23.948], [6.673, 1.594, 22.365], [2.826, 3.334, 22.853], [10.81, 6.577, 19.943], [6.702, 10.335, 24.312], [6.914, 1.399, 15.468], [8.078, 6.837, 22.85], [3.65, 10.328, 18.886], [9.194, 5.088, 22.57], [5.423, 3.31, 19.977], [4.264, 6.837, 24.376], [6.462, 8.48, 20.301], [8.081, 10.339, 22.848], [2.66, 3.343, 20.759], [10.231, 8.926, 19.231], [9.094, 3.146, 18.967], [9.974, 0.497, 14.555], [5.411, 8.582, 23.94], [2.826, 6.832, 22.852], [9.515, 10.338, 24.376], [6.434, 5.11, 19.841], [1.452, 6.839, 24.324], [8.078, 3.338, 22.855], [5.291, 10.347, 20.063], [10.116, 8.11, 10.793], [7.843, 10.306, 20.717], [2.553, 1.422, 18.575], [7.876, 6.983, 20.673], [2.454, 5.26, 18.277], [7.929, 3.169, 20.705], [7.53, 1.561, 18.652], [9.514, 3.337, 24.384], [6.702, 6.836, 24.316], [1.454, 3.334, 24.327], [3.942, 5.083, 22.567], [7.562, 5.456, 15.729], [2.615, 8.684, 18.647], [4.237, 6.761, 17.523], [0.85, 5.064, 16.425], [1.673, 1.639, 13.477], [4.906, 8.313, 13.569], [6.629, 8.927, 15.061], [4.331, 3.106, 16.993], [9.5, 2.986, 16.991], [1.072, 8.987, 16.27], [8.862, 8.772, 14.12], [10.883, 3.64, 19.678]]}, "run_times": ["melt and quench of 2 cells with the learned potential PET-MAD, 64 runs (156 atoms): 1,880 to 4,487 s each on 4 vCPUs (AMD EPYC, Intel Xeon).", "r²SCAN relaxation, 124 runs (156 atoms): 123 to 1,184 s each on 16 vCPUs (AMD EPYC, Intel Xeon).", "HSE06 single point, 4 runs (156 atoms): 455 to 1,571 s each on 16 vCPUs (AMD EPYC, Intel Xeon)."]}